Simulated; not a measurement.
{"formula": "AgBi2Se4", "space_group": "C2/m", "property": "plasma frequency and Fermi velocity", "method": {"name": "r²SCAN+rVV10", "program": "The DFT code and BoltzTraP2 26.3.1", "known_error": "In our tests on 28 metals, its plasma frequencies missed the measured ones by 13% in the median and were mostly too high, most of all in the magnets Fe and FeSn, at 1.7 and 2.6 times the measured."}, "notes": ["BoltzTraP2 interpolated the bands from 783 irreducible k-points. The sums over the Fermi surface are at 300 K, without spin–orbit coupling. The plasma frequency is Drude's, unscreened. All electrons are taken to have one mean free path λ, which isn't calculated. Correlations that make electrons heavier are left out."], "structure": {"cell": {"a": 14.547, "b": 4.01, "c": 7.127, "beta": 113.4}, "sites": [["Ag", "2a", 0, 0, 0], ["Bi", "4i", 0.2655, 0, 0.2731], ["Se", "4i", 0.1175, 0, 0.4623], ["Se", "4i", 0.3843, 0, 0.0252]], "relaxed_in": "r²SCAN+rVV10", "starting_structure": "a calculated one from the Alexandria database"}, "values": {"plasma_frequency_eV": 2.65, "rms_fermi_velocity_1e5_m_per_s": 3.28, "resistivity_times_mean_free_path_1e-16_ohm_m2": 25.0, "lowest_plasma_frequency_eV": 1.9, "highest_plasma_frequency_eV": 3.38, "resistivity_times_mean_free_path_along_best_axis_1e-16_ohm_m2": 16.5, "resistivity_times_mean_free_path_along_worst_axis_1e-16_ohm_m2": 42.5}, "ground_state": {"method": "r²SCAN+rVV10", "program": "dft", "energy_above_hull_meV_per_atom": 71, "magnetic_order": "none"}, "notes_on_the_results": {"notes": ["The plasma frequency is 3.38 eV at 6° from [10−1], 2.43 along b and 1.90 at 27° from the normal to the ab plane, with a root mean square of 2.65. On their own k-mesh, these sums have 0.68 states per eV and atom at the Fermi level.", "The resistivity times λ is 16.5 × 10⁻¹⁶ Ω m² at 2° from [10−1], 27.6 along b and 42.5 at 23° from the normal to the ab plane, with a harmonic mean of 25.0."]}, "run_times": {"this_property": ["r²SCAN+rVV10 single point with band energies, 5 runs (7 atoms, 240 k-points): from 9 s (bands at 121 k-points) to 26 s (bands at 320 k-points) on 16 vCPUs (AMD EPYC), summing to 83 s.", "BoltzTraP2, band interpolation and Boltzmann transport, 3 runs (7 atoms, 3 bands): from 2 s (121 irreducible k-points) to 3 s (783 irreducible k-points) on 4 vCPUs (AMD EPYC), summing to 8 s.", "Together these used 23 vCPU-minutes."]}}